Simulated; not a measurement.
{"series": "Exchange of Br in BBr3 with a co-reactant, in the gas", "what_changes": "the co-reactant", "about": "These values are gathered from the members' own records, and the series may have further members that aren't given here. A pair of members is compared in the methods that have both. The methods disagree on it if two put it in opposite orders, each by more than any stated margin, and it's otherwise too close to tell if one is within that margin. Signs are counted likewise. A percentage is null where the mean size is within the margin. Agreement between methods doesn't show that they're right.", "quantities": [{"quantity": "the reaction's enthalpy at 298 K, in kJ/mol", "methods_and_checks": ["Single points, in Gaussian bases, on PBE0-D3(BJ) structures, with shared vibrational and spin–orbit terms. CCSD(T) is in a triple-zeta basis, with MP2's correction to quadruple zeta. A member may never have been made. The check that follows covers only the members that are marked as within it. On 30 measured exchange enthalpies (nearly all the mean, per ligand, of replacing all of a centre's halides, methyls or hydrides with HF or water), ωB97M-V is off by a mean of 5 kJ/mol (11%), and passes the marks that were set beforehand."], "members": [{"member": "HF, which leaves F on the centre and gives H–Br", "note": "It's within the check.", "ωB97M-V": -71.8, "PBE0-D3(BJ)": -62.0, "r²SCAN-D4": -71.3, "ωB97M(2)": -66.1, "CCSD(T)": -64.3}, {"member": "NH3, which leaves NH2 on the centre and gives H–Br", "ωB97M-V": -69.5, "PBE0-D3(BJ)": -64.1, "r²SCAN-D4": -63.7, "ωB97M(2)": -65.6, "CCSD(T)": -63.9}, {"member": "H2O, which leaves OH on the centre and gives H–Br", "note": "It's within the check.", "ωB97M-V": -70.8, "PBE0-D3(BJ)": -63.2, "r²SCAN-D4": -67.9, "ωB97M(2)": -66.4, "CCSD(T)": -65.0}, {"member": "H2S, which leaves SH on the centre and gives H–Br", "ωB97M-V": -6.6, "PBE0-D3(BJ)": -8.8, "r²SCAN-D4": -8.1, "ωB97M(2)": -5.9, "CCSD(T)": -5.6}], "agreement": {"margin": 4.0, "all methods": {"on_each_member's_sign": {"agree": 4, "disagree": 0}, "on_each_pair's_order": {"agree": 3, "disagree": 0, "too_close_to_tell": 3}}, "PBE0-D3(BJ) against ωB97M-V": {"on_each_member's_sign": {"agree": 4, "disagree": 0}, "on_each_pair's_order": {"agree": 3, "disagree": 0, "too_close_to_tell": 3}, "mean_difference": 5.15, "mean_absolute_difference_as_percent_of_the_mean_size": 11.4, "mean_absolute_difference_in_changes_between_members_as_percent_of_their_mean_size": 19.4}, "r²SCAN-D4 against ωB97M-V": {"on_each_member's_sign": {"agree": 4, "disagree": 0}, "on_each_pair's_order": {"agree": 3, "disagree": 0, "too_close_to_tell": 3}, "mean_difference": 1.92, "mean_absolute_difference_as_percent_of_the_mean_size": 4.9, "mean_absolute_difference_in_changes_between_members_as_percent_of_their_mean_size": 12.3}, "ωB97M(2) against ωB97M-V": {"on_each_member's_sign": {"agree": 4, "disagree": 0}, "on_each_pair's_order": {"agree": 3, "disagree": 0, "too_close_to_tell": 3}, "mean_difference": 3.67, "mean_absolute_difference_as_percent_of_the_mean_size": 6.7, "mean_absolute_difference_in_changes_between_members_as_percent_of_their_mean_size": 7.9}, "CCSD(T) against ωB97M-V": {"on_each_member's_sign": {"agree": 4, "disagree": 0}, "on_each_pair's_order": {"agree": 3, "disagree": 0, "too_close_to_tell": 3}, "mean_difference": 4.97, "mean_absolute_difference_as_percent_of_the_mean_size": 9.1, "mean_absolute_difference_in_changes_between_members_as_percent_of_their_mean_size": 10.0}}}, {"quantity": "the saddle point's enthalpy over the separate reactants at 298 K, in kJ/mol", "methods_and_checks": ["Single points, in Gaussian bases, on PBE0-D3(BJ) structures, with shared vibrational and spin–orbit terms. CCSD(T) is in a triple-zeta basis, with MP2's correction to quadruple zeta. A member may never have been made. The check that follows covers only the members that are marked as within it. A check on 9 measured activation energies (of β-hydride elimination from alkyls of B, Al and Ga, and of the decay of SiH4, Si2H6 and GeH4) missed its marks, as only 5 gave a saddle in PBE0. With ωB97M-V added for such saddles, 9 of the same cases give one, and ωB97M-V is off by a mean of 10 kJ/mol (6.3%), and most on Si2H6, whose saddle lies under its products. Its changes between like molecules are 83% off, and too few are clear for a verdict. Any complex of the two reactants isn't calculated here. Where a Lewis acid meets a base such as NH3 or H2O, the barrier from their complex can be higher by 100 kJ/mol or more."], "members": [{"member": "HF, which leaves F on the centre and gives H–Br", "ωB97M-V": 51.3, "PBE0-D3(BJ)": 48.5, "r²SCAN-D4": 40.0, "ωB97M(2)": 59.8, "CCSD(T)": 63.2}, {"member": "NH3, which leaves NH2 on the centre and gives H–Br", "ωB97M-V": 0.7, "PBE0-D3(BJ)": -11.2, "r²SCAN-D4": -11.9, "ωB97M(2)": 3.4, "CCSD(T)": 5.8}, {"member": "H2O, which leaves OH on the centre and gives H–Br", "ωB97M-V": 27.3, "PBE0-D3(BJ)": 18.8, "r²SCAN-D4": 13.5, "ωB97M(2)": 33.2, "CCSD(T)": 34.5}, {"member": "H2S, which leaves SH on the centre and gives H–Br", "ωB97M-V": 73.3, "PBE0-D3(BJ)": 48.4, "r²SCAN-D4": 49.7, "ωB97M(2)": 76.4, "CCSD(T)": 74.1}], "agreement": {"margin": 4.0, "all methods": {"on_each_member's_sign": {"agree": 3, "disagree": 1}, "on_each_pair's_order": {"agree": 5, "disagree": 0, "too_close_to_tell": 1}}, "PBE0-D3(BJ) against ωB97M-V": {"on_each_member's_sign": {"agree": 3, "disagree": 0, "too_close_to_tell": 1}, "on_each_pair's_order": {"agree": 5, "disagree": 0, "too_close_to_tell": 1}, "mean_difference": -12.0, "mean_absolute_difference_as_percent_of_the_mean_size": 31.5, "mean_absolute_difference_in_changes_between_members_as_percent_of_their_mean_size": 28.8}, "r²SCAN-D4 against ωB97M-V": {"on_each_member's_sign": {"agree": 3, "disagree": 0, "too_close_to_tell": 1}, "on_each_pair's_order": {"agree": 6, "disagree": 0}, "mean_difference": -15.3, "mean_absolute_difference_as_percent_of_the_mean_size": 40.2, "mean_absolute_difference_in_changes_between_members_as_percent_of_their_mean_size": 15.8}, "ωB97M(2) against ωB97M-V": {"on_each_member's_sign": {"agree": 3, "disagree": 0, "too_close_to_tell": 1}, "on_each_pair's_order": {"agree": 6, "disagree": 0}, "mean_difference": 5.05, "mean_absolute_difference_as_percent_of_the_mean_size": 13.2, "mean_absolute_difference_in_changes_between_members_as_percent_of_their_mean_size": 8.4}, "CCSD(T) against ωB97M-V": {"on_each_member's_sign": {"agree": 3, "disagree": 0, "too_close_to_tell": 1}, "on_each_pair's_order": {"agree": 6, "disagree": 0}, "mean_difference": 6.25, "mean_absolute_difference_as_percent_of_the_mean_size": 16.4, "mean_absolute_difference_in_changes_between_members_as_percent_of_their_mean_size": 14.6}}}]}